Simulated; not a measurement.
{"formula": "Sc4CuIn3", "space_group": "P4/mmm", "property": "plasma frequency and Fermi velocity", "method": {"name": "r²SCAN", "program": "The DFT code and BoltzTraP2 26.3.1", "known_error": "In our tests on 28 metals, its plasma frequencies missed the measured ones by 13% in the median and were mostly too high, most of all in the magnets Fe and FeSn, at 1.7 and 2.6 times the measured."}, "notes": ["BoltzTraP2 interpolated the bands from 128 irreducible k-points. The sums over the Fermi surface are at 300 K, without spin–orbit coupling. The plasma frequency is Drude's, unscreened. All electrons are taken to have one mean free path λ, which isn't calculated. Correlations that make electrons heavier are left out.", "These are the figures of the magnetic order that is given, and can change much with that order.", "The remaining notes are on the crystal's structure and ground state.", "r²SCAN can give a metal moments that are too large, or that the real one lacks, and can choose the wrong order."], "caution": "The crystal's structure or ground state is in some doubt; see the notes after the results.", "values": {"plasma_frequency_eV": 3.41, "rms_fermi_velocity_1e5_m_per_s": 3.84, "resistivity_times_mean_free_path_1e-16_ohm_m2": 17.5, "lowest_plasma_frequency_eV": 2.95, "highest_plasma_frequency_eV": 3.63, "resistivity_times_mean_free_path_along_best_axis_1e-16_ohm_m2": 15.5, "resistivity_times_mean_free_path_along_worst_axis_1e-16_ohm_m2": 23.8}, "structure": {"cell": {"a": 3.271, "c": 15.702}, "sites": [["Sc", "2g", 0, 0, 0.0999], ["Sc", "2g", 0, 0, 0.366], ["Cu", "1c", 0.5, 0.5, 0], ["In", "1d", 0.5, 0.5, 0.5], ["In", "2h", 0.5, 0.5, 0.2325]], "relaxed_in": "r²SCAN", "starting_structure": "a calculated one from the Alexandria database"}, "ground_state": {"method": "r²SCAN", "program": "dft", "energy_above_hull_meV_per_atom": 19, "magnetic_order": "antiferromagnetic", "kind_of_order_is_decided_in_this_method": false}, "notes_on_the_results": {"notes": ["The plasma frequency is 3.63 eV in the ab plane and 2.95 along c, with a root mean square of 3.41. On their own k-mesh, these sums have 0.64 states per eV and atom at the Fermi level.", "The resistivity times λ is 15.5 × 10⁻¹⁶ Ω m² in the ab plane and 23.8 along c, with a harmonic mean of 17.5.", "The remaining notes are on the crystal's structure and ground state.", "The magnetic order is undecided, since the lowest states are too close to rank with confidence."]}, "run_times": {"this_property": ["r²SCAN single point with band energies, 3 runs (8 atoms, 512 k-points, spin-polarised): from 21 s (bands at 56 k-points) to 39 s (bands at 320 k-points) on 16 vCPUs (AMD EPYC), summing to 88 s.", "BoltzTraP2, band interpolation and Boltzmann transport, 2 runs (8 atoms, 14 bands): 11 s (56 irreducible k-points) and 12 s (128 irreducible k-points) on 4 vCPUs (AMD EPYC).", "Together these used 25 vCPU-minutes."]}}